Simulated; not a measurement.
{"formula": "CaMg2ZnF8", "space_group": "Cmmm", "property": "effective masses", "method": {"name": "r²SCAN without spin–orbit coupling or phonons, as the bare bands' conductivity masses, averaged over each edge's carriers at 300 K", "program": "The DFT code and BoltzTraP2 26.3.1", "known_error": "We have no test on bands as narrow as its holes', whose masses depend strongly on the functional, and whose real carriers often hop as small polarons, while in our tests the electrons' masses of 12 semiconductors were 8% off HSE06's."}, "notes": ["A carrier's mass is the harmonic mean over directions.", "The distance to the next band is the least at one k-point, among the states within 0.1 eV of the edge.", "Coordinates of k are in the reciprocal axes of the conventional cell.", "The remaining notes are on the crystal's structure and ground state.", "The gap of a halide in r²SCAN is typically 25 to 35% too narrow, by our tests."], "caution": "Some of these results are doubtful; see the notes after them.", "structure": {"cell": {"a": 6.734, "b": 6.839, "c": 6.356}, "sites": [["Ca", "2a", 0, 0, 0], ["Mg", "4l", 0, 0.5, 0.2587], ["Zn", "2d", 0, 0, 0.5], ["F", "4i", 0, 0.3228, 0], ["F", "4j", 0, 0.3052, 0.5], ["F", "8o", 0.2081, 0, 0.2709]], "relaxed_in": "r²SCAN", "starting_structure": "a calculated one from the Alexandria database"}, "values": {"electron_mass_mₑ": 0.57, "electron_masses_by_direction_mₑ": {"along c": 0.56, "along a": 0.57, "along b": 0.58}, "electron_density_of_states_mass_mₑ": 0.56, "effective_density_of_conduction_states_at_300_K_per_cm3": 1.1e+19, "conduction_bottom_at": "Γ", "distance_to_the_next_conduction_band_eV": 2.69, "hole_mass_mₑ": 4.1, "hole_masses_by_direction_mₑ": {"along b": 1.8, "along a": 11, "along c": 14}, "hole_density_of_states_mass_mₑ": 18, "effective_density_of_valence_states_at_300_K_per_cm3": 1.9e+21, "valence_top_at": "near k = (0, 0.5, 0.5)", "distance_to_the_next_valence_band_eV": 0.0}, "ground_state": {"method": "r²SCAN", "program": "dft", "energy_above_hull_meV_per_atom": 46, "magnetic_order": "none"}, "notes_on_the_results": {"notes": ["HSE06 puts the valence top at zone-boundary point k = (0.5, 0.5, 0), so the holes' masses may differ from these."]}, "run_times": {"this_property": ["r²SCAN single point with band energies, 2 runs (12 atoms, 72 k-points): 6 s (bands at 1 k-point) and 16 s (bands at 75 k-points) on 4 vCPUs (AMD EPYC).", "r²SCAN single point with band energies, 4 runs (12 atoms, 72 k-points): from 9 s (bands at 320 k-points) to 12 s (bands at 260 k-points) on 16 vCPUs (AMD EPYC), summing to 43 s.", "BoltzTraP2, band interpolation and Boltzmann transport (12 atoms, 3 bands, 585 irreducible k-points): 6 s on 4 vCPUs (AMD EPYC).", "Together these used 13 vCPU-minutes."]}}